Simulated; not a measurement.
{"series": "Si on N's site in different crystals", "what_changes": "the host, in order of its band gap", "about": "These values are gathered from the members' own records, and the series may have further members that aren't given here. A pair of members is compared in the methods that have both. The methods disagree on it if two put it in opposite orders, each by more than any stated margin, and it's otherwise too close to tell if one is within that margin. Signs are counted likewise. A percentage is null where the mean size is within the margin. Agreement between methods doesn't show that they're right.", "quantities": [{"quantity": "the donor level, at which it stops being positive, in eV below the conduction-band bottom", "methods_and_checks": ["Each member is one guest atom in a supercell at one k-point, corrected for the cell's size, and usually by a larger cell in r²SCAN, which in narrow gaps has four. With VASP its structures were searched for in PBEsol and relaxed in r²SCAN, with rVV10 where that is named. The hybrids HSE06 and DD-RSH-CAM, in our DFT code, start mainly from those and from each other's, and r²SCAN's levels are set against HSE06's band edges, so the three aren't independent. Spin–orbit coupling is left out. Where an element has several sites, members may be on different ones. A value that isn't settled is left out, and the members' own records have further doubts. On 104 measured levels r²SCAN was 14% of the gap off on average, which passed our mark. It missed on 3d metals on a site and in Ge. On 105 measured levels HSE06 was 13% of the gap off on average, which passed our mark. It missed on 3d metals on a site, on interstitials and in Ge. On 98 measured levels DD-RSH-CAM was 16% of the gap off on average, which passed our mark. It missed on 3d metals on a site, on interstitials, in Ge, on single acceptors, on interstitial hydrogen and on 3d metals. The tests of the method as it's run here weren't blind: the calculation, and our rules for which values count, were refined after results on those cases had been seen, though nothing was fitted to them. In earlier blind tests against measurement, all three passed our mark on hydrogen and missed it on single donors, and r²SCAN passed it on 3d metals and missed it on single acceptors. A level in the gap is never negative, so the tally of signs says nothing here."], "members": [{"member": "InN (P6_3mc)", "note": "A hydrogen-like model gives it in r²SCAN and HSE06. It isn't settled in DD-RSH-CAM.", "r²SCAN": 0.01, "HSE06": 0.0}, {"member": "Ta3N5 (Cmcm)", "note": "It is (+1/−1) in HSE06 and DD-RSH-CAM. It isn't settled in r²SCAN. HSE06 isn't given the part of the larger supercell's change that it has already gained.", "HSE06": 0.1, "DD-RSH-CAM": 0.12}, {"member": "InAl7N8 (Cm)", "r²SCAN": 2.46, "HSE06": 2.6, "DD-RSH-CAM": 2.76}, {"member": "Al7BN8 (Cm)", "note": "It is (+3/0) in each method.", "r²SCAN": 2.54, "HSE06": 2.5, "DD-RSH-CAM": 2.73}, {"member": "GaAl7N8 (Cm)", "note": "It isn't settled in r²SCAN.", "HSE06": 3.28, "DD-RSH-CAM": 3.47}, {"member": "ScAl7N8 (Cm)", "r²SCAN": 3.09, "HSE06": 3.22, "DD-RSH-CAM": 3.35}, {"member": "BN (P6_3/mmc)", "note": "It isn't settled in r²SCAN+rVV10.", "HSE06": 3.41, "DD-RSH-CAM": 4.04}, {"member": "AlN (P6_3mc)", "note": "It isn't settled in r²SCAN. It was also given starting structures that our other runs suggested, which other members may have lacked.", "HSE06": 3.34, "DD-RSH-CAM": 3.55}], "agreement": {"margin": 0.05, "all methods": {"on_each_member's_sign": {"agree": 7, "disagree": 0, "too_close_to_tell": 1}, "on_each_pair's_order": {"agree": 23, "disagree": 1}}, "DD-RSH-CAM against HSE06": {"on_each_member's_sign": {"agree": 7, "disagree": 0}, "on_each_pair's_order": {"agree": 20, "disagree": 0, "too_close_to_tell": 1}, "mean_difference": 0.224, "mean_absolute_difference_as_percent_of_the_mean_size": 8.5, "mean_absolute_difference_in_changes_between_members_as_percent_of_their_mean_size": 16.9}, "r²SCAN against HSE06": {"on_each_member's_sign": {"agree": 3, "disagree": 0, "too_close_to_tell": 1}, "on_each_pair's_order": {"agree": 5, "disagree": 1}, "mean_difference": -0.055, "mean_absolute_difference_as_percent_of_the_mean_size": 3.8, "mean_absolute_difference_in_changes_between_members_as_percent_of_their_mean_size": 7.0}}}, {"quantity": "the acceptor level, at which it turns negative, in eV above the valence-band top", "methods_and_checks": ["Each member is one guest atom in a supercell at one k-point, corrected for the cell's size, and usually by a larger cell in r²SCAN, which in narrow gaps has four. With VASP its structures were searched for in PBEsol and relaxed in r²SCAN, with rVV10 where that is named. The hybrids HSE06 and DD-RSH-CAM, in our DFT code, start mainly from those and from each other's, and r²SCAN's levels are set against HSE06's band edges, so the three aren't independent. Spin–orbit coupling is left out. Where an element has several sites, members may be on different ones. A value that isn't settled is left out, and the members' own records have further doubts. On 104 measured levels r²SCAN was 14% of the gap off on average, which passed our mark. It missed on 3d metals on a site and in Ge. On 105 measured levels HSE06 was 13% of the gap off on average, which passed our mark. It missed on 3d metals on a site, on interstitials and in Ge. On 98 measured levels DD-RSH-CAM was 16% of the gap off on average, which passed our mark. It missed on 3d metals on a site, on interstitials, in Ge, on single acceptors, on interstitial hydrogen and on 3d metals. The tests of the method as it's run here weren't blind: the calculation, and our rules for which values count, were refined after results on those cases had been seen, though nothing was fitted to them. In earlier blind tests against measurement, all three passed our mark on hydrogen and missed it on single donors, and r²SCAN passed it on 3d metals and missed it on single acceptors. A level in the gap is never negative, so the tally of signs says nothing here."], "members": [{"member": "InN (P6_3mc)", "note": "None was found in HSE06. None is counted, though there may be one, in r²SCAN. It isn't settled in DD-RSH-CAM."}, {"member": "Ta3N5 (Cmcm)", "note": "It is (+1/−1) in HSE06 and DD-RSH-CAM. It isn't settled in r²SCAN. HSE06 isn't given the part of the larger supercell's change that it has already gained.", "HSE06": 2.18, "DD-RSH-CAM": 2.19}, {"member": "GaN (P6_3mc)", "note": "It was also given starting structures that our other runs suggested, which other members may have lacked.", "r²SCAN": 1.83, "HSE06": 1.74, "DD-RSH-CAM": 2.14}, {"member": "YAl3N4 (Cm)", "r²SCAN": 2.12, "HSE06": 2.01, "DD-RSH-CAM": 2.48}, {"member": "InAl7N8 (Cm)", "r²SCAN": 2.79, "HSE06": 2.62, "DD-RSH-CAM": 3.13}, {"member": "Al7BN8 (Cm)", "r²SCAN": 3.25, "HSE06": 3.07, "DD-RSH-CAM": 3.63}, {"member": "GaAl7N8 (Cm)", "note": "It rests on a trapped carrier's orbital in r²SCAN.", "r²SCAN": 2.92, "HSE06": 2.75, "DD-RSH-CAM": 3.3}, {"member": "ScAl7N8 (Cm)", "r²SCAN": 2.87, "HSE06": 2.74, "DD-RSH-CAM": 3.26}, {"member": "BN (P6_3/mmc)", "note": "It rests on a trapped carrier's orbital in r²SCAN+rVV10.", "r²SCAN+rVV10": 3.03, "HSE06": 2.95, "DD-RSH-CAM": 3.7}, {"member": "AlN (P6_3mc)", "note": "It rests on a trapped carrier's orbital in r²SCAN. It was also given starting structures that our other runs suggested, which other members may have lacked.", "r²SCAN": 3.06, "HSE06": 2.9, "DD-RSH-CAM": 3.49}, {"member": "BN (F-43m)", "note": "It rests on a trapped carrier's orbital in r²SCAN.", "r²SCAN": 3.08, "HSE06": 2.79, "DD-RSH-CAM": 3.27}], "agreement": {"margin": 0.05, "all methods": {"on_each_member's_sign": {"agree": 10, "disagree": 0}, "on_each_pair's_order": {"agree": 37, "disagree": 2, "too_close_to_tell": 6}}, "DD-RSH-CAM against HSE06": {"on_each_member's_sign": {"agree": 10, "disagree": 0}, "on_each_pair's_order": {"agree": 38, "disagree": 2, "too_close_to_tell": 5}, "mean_difference": 0.484, "mean_absolute_difference_as_percent_of_the_mean_size": 18.8, "mean_absolute_difference_in_changes_between_members_as_percent_of_their_mean_size": 38.2}, "r²SCAN against HSE06": {"on_each_member's_sign": {"agree": 8, "disagree": 0}, "on_each_pair's_order": {"agree": 24, "disagree": 0, "too_close_to_tell": 4}, "mean_difference": 0.163, "mean_absolute_difference_as_percent_of_the_mean_size": 6.3, "mean_absolute_difference_in_changes_between_members_as_percent_of_their_mean_size": 13.2}}}, {"quantity": "formation energy from the elements at 0 K, with the Fermi level in mid-gap, in eV", "methods_and_checks": ["The guest comes from its element at 0 K, and any atom that it replaces returns to its own, so no compound limits their chemical potentials. The Fermi level is in the middle of HSE06's gap, and each method has its own lowest charge there. The elements have r²SCAN's structures and magnetic orders in each method, but for weak moments and moves worth under 0.05 eV, and any change that r²SCAN found in a larger supercell is added in each. Unless it's noted otherwise, the r²SCAN and rev-vdW-DF2 values are VASP's, shifted by our DFT code's difference from it on single points in r²SCAN. The HSE06 value comes from the same code and supercells as its levels, with no dispersion forces. The rev-vdW-DF2 value comes from single points in VASP on r²SCAN's structures and spins, at each charge within 0.5 eV of the lowest in r²SCAN. HSE06's and rev-vdW-DF2's formation energies haven't been checked against measurements."], "members": [{"member": "InN (P6_3mc)", "note": "The shift of VASP's values is 0.24 eV downwards.", "r²SCAN": 0.44, "HSE06": 0.3, "rev-vdW-DF2": 0.54}, {"member": "Ta3N5 (Cmcm)", "note": "The shift of VASP's values is 0.28 eV downwards. HSE06 isn't given the part of the larger supercell's change that it has already gained.", "r²SCAN": -0.42, "rev-vdW-DF2": 0.16}, {"member": "GaN (P6_3mc)", "note": "It was also given starting structures that our other runs suggested, which other members may have lacked.", "r²SCAN": 6.08, "rev-vdW-DF2": 5.9}, {"member": "InAl7N8 (Cm)", "r²SCAN": 7.46, "HSE06": 7.18, "rev-vdW-DF2": 7.3}, {"member": "Al7BN8 (Cm)", "note": "The charge in mid-gap is +3 in r²SCAN, +3 in HSE06, 0 in rev-vdW-DF2.", "r²SCAN": 8.29, "HSE06": 7.97, "rev-vdW-DF2": 8.07}, {"member": "GaAl7N8 (Cm)", "r²SCAN": 8.79}, {"member": "ScAl7N8 (Cm)", "r²SCAN": 7.45, "HSE06": 7.16, "rev-vdW-DF2": 7.29}, {"member": "BN (P6_3/mmc)", "r²SCAN+rVV10": 9.19, "HSE06": 9.27}, {"member": "AlN (P6_3mc)", "note": "It was also given starting structures that our other runs suggested, which other members may have lacked.", "r²SCAN": 9.26, "HSE06": 8.94}], "agreement": {"margin": 0.1, "all methods": {"on_each_member's_sign": {"agree": 7, "disagree": 1}, "on_each_pair's_order": {"agree": 18, "disagree": 0, "too_close_to_tell": 1}}, "HSE06 against r²SCAN": {"on_each_member's_sign": {"agree": 5, "disagree": 0}, "on_each_pair's_order": {"agree": 9, "disagree": 0, "too_close_to_tell": 1}, "mean_difference": -0.27, "mean_absolute_difference_as_percent_of_the_mean_size": 4.1, "mean_absolute_difference_in_changes_between_members_as_percent_of_their_mean_size": 2.2}, "rev-vdW-DF2 against r²SCAN": {"on_each_member's_sign": {"agree": 5, "disagree": 1}, "on_each_pair's_order": {"agree": 14, "disagree": 0, "too_close_to_tell": 1}, "mean_difference": -0.00667, "mean_absolute_difference_as_percent_of_the_mean_size": 4.6, "mean_absolute_difference_in_changes_between_members_as_percent_of_their_mean_size": 7.3}}}]}